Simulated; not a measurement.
{"formula": "ScHfCS", "space_group": "P-3m1", "property": "Bader charges", "method": {"name": "r²SCAN, with Bader's analysis of the density", "program": "our DFT code", "known_error": "In our tests on over 100 crystals, our DFT code's and VASP's mean charges of an element differed by 0.01 e in the median, and by about 0.3 e at most, in perchlorates, where our DFT code's match a calculation with all the electrons."}, "notes": ["Sites are numbered by element in the order of the structure's list, and are given only where an element's atoms differ by 0.05 e or more.", "A Bader charge is not an oxidation state: in a salt it's usually smaller, and in an alloy it also counts how the atoms share the space.", "Our own script averages the atoms' charges, and gives any maximum of the density on a bond between two like atoms of a non-metal or metalloid to those atoms.", "Electrons between the atoms, as in an electride, count as an atom's unless the density has a maximum there.", "The values leave out spin–orbit coupling."], "structure": {"cell": {"a": 3.412, "c": 11.99}, "sites": [["Sc", "2d", "1/3", "2/3", 0.1007], ["Hf", "2d", "1/3", "2/3", 0.4002], ["C", "1a", 0, 0, 0], ["C", "1b", 0, 0, 0.5], ["S", "2d", "1/3", "2/3", 0.7467]], "relaxed_in": "r²SCAN", "starting_structure": "a calculated one from the Open Quantum Materials Database"}, "values": {"mean_charges_e": {"Sc": 1.73, "Hf": 1.92, "C": -2.24, "S": -1.4}, "charges_of_unlike_sites_e": {"C1": -2.2, "C2": -2.28}, "mean_basin_volumes_Å3": {"Sc": 9.9, "Hf": 12.2, "C": 16.3, "S": 22.1}}, "ground_state": {"method": "r²SCAN", "program": "our DFT code", "energy_above_hull_meV_per_atom": 82, "magnetic_order": "none"}, "run_times": {"this_property": ["Our DFT code, r²SCAN single point with Bader charges (8 atoms, 972 k-points): 12 s on 4 vCPUs (AMD EPYC)."]}}